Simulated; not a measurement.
{"formula": "In2Sn2O7", "space_group": "Fd-3m", "property": "relaxed structure and formation energy", "method": {"name": "r²SCAN", "program": "dft", "known_error": "On oxides and halides in our tests, it missed measured formation enthalpies by 0.07 eV per atom and volumes by 1% on average. Its competing phases and elements may have used one too. Put on one zero, their energies agreed within 0.13 meV per atom in nine of ten, but about one magnetic run in fifty ended in another state."}, "notes": ["A learned potential took the relaxation's first steps, and DFT finished it. No distortion of lower symmetry was looked for, except any that an order of spins or orbitals brings, so the crystal may be unstable against one.", "The values with spin–orbit coupling rest on a further run, with no atom moved. All the others leave it out.", "The hull is built from a list of measured and predicted phases of these elements, in the same method. Most of those were relaxed by a learned potential and then loosely by DFT, which in a few left the potential's cell as it was.", "A label such as O1 counts that element's sites, in the structure's order.", "The relaxed crystal is itself among the listed phases, one from the Materials Project.", "The gap of an oxide of Zn, Cd, In or tetravalent Sn in r²SCAN is often half the real one."], "values": {"formation_energy_eV_per_atom": -1.761, "energy_above_hull_meV_per_atom": 100, "cohesive_energy_eV_per_atom": 4.6, "band_gap_eV": 1.08, "gap_is_direct": true, "least_direct_gap_eV": 1.08, "density_g_per_cm3": 7.17, "volume_Å3_per_atom": 12.18, "magnetic_order": "none", "formation_energy_with_spin_orbit_eV_per_atom": -1.755, "band_gap_with_spin_orbit_eV": 1.07, "least_direct_gap_with_spin_orbit_eV": 1.07, "dimensions_of_bonding": 3, "is_polar": false, "nearest_neighbours_Å": {"Sn–O": 2.04, "In–O": 2.22}, "neighbours": {"In": "8 O (2 at 2.22 and 6 at 2.43 Å) [distorted InO₈ cube]", "Sn": "6 O at 2.04 Å [SnO₆ octahedron, angles 80 to 100°]", "O1": "4 In at 2.22 Å", "O2": "2 Sn at 2.04 Å (125° apart) and 2 In at 2.43 Å"}, "shortest_distances_of_other_pairs_Å": {"In–In": 3.62, "In–Sn": 3.62, "Sn–Sn": 3.62}, "lowest_mixture_of_other_formulas": [{"formula": "SnO2", "space_group": "P4_2/mnm", "share_of_atoms": 0.545, "formation_energy_eV_per_atom": -1.869, "structure_is_from": "the Materials Project"}, {"formula": "In2O3", "space_group": "Ia-3", "share_of_atoms": 0.455, "formation_energy_eV_per_atom": -1.851, "structure_is_from": "the Materials Project"}], "energy_above_that_mixture_meV_per_atom": 100}, "structure": {"origin_choice": 2, "cell": {"a": 10.235}, "sites": [["In", "16c", 0, 0, 0], ["Sn", "16d", 0.5, 0.5, 0.5], ["O", "8a", 0.125, 0.125, 0.125], ["O", "48f", 0.4087, 0.125, 0.125]], "relaxed_in": "r²SCAN", "before_relaxation": {"source": "a calculated one from the Alexandria database", "space_group": "Fd-3m", "origin_choice": 2, "cell": {"a": 10.378}, "sites": [["In", "16c", 0, 0, 0], ["Sn", "16d", 0.5, 0.5, 0.5], ["O", "8a", 0.125, 0.125, 0.125], ["O", "48f", 0.4084, 0.125, 0.125]]}}, "notes_on_the_results": {"notes": ["Through its 8 O, In shares edges with 6 In and 6 Sn. Through its 6 O, Sn shares edges with 6 In, and corners with 6 Sn (Sn–O–Sn 125°).", "The formation energy is relative to tetragonal In, grey Sn and O₂ molecules.", "Learned potentials relaxed some other structures of this formula and put them higher, and DFT didn't calculate them. The nearest is in space group C2/m, and is estimated to lie about 75 meV per atom higher.", "No moments survive from a start with parallel spins.", "The band gap is direct, at Γ."]}, "run_times": {"relaxation_and_ground_state": ["The learned potential PET-MAD, first guess at the structure, which DFT may not use (22 atoms): 12 s on 4 vCPUs (AMD EPYC).", "r²SCAN single point, 3 runs (22 atoms): from 6 s (3×3×3 k-mesh) to 13 s (4×4×4 k-mesh, spin-polarised) on 4 vCPUs, summing to 28 s.", "r²SCAN relaxation (22 atoms, 4×4×4 k-mesh, 5 steps): 11 s on 4 vCPUs (AMD EPYC).", "r²SCAN single point with band energies, 2 runs (22 atoms, 4×4×4 k-mesh): 7 s (bands at 2 k-points) and 12 s (bands at 20 k-points) on 4 vCPUs (AMD EPYC).", "r²SCAN+SOC single point with band energies (22 atoms, 3×3×3 k-mesh, bands at 6 k-points): 9 s on 16 vCPUs (AMD EPYC).", "Together these used 7.1 vCPU-minutes."]}}